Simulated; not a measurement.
{"formula": "BaSc2Te4", "space_group": "Cmcm", "property": "band gap", "method": {"name": "HSE06, without phonons or spin–orbit coupling, but for the values that name the coupling", "program": "dft", "known_error": "In our tests on 27 semiconductors to which it gave under 1 eV, HSE06 missed the measured gap by 0.2 eV on average."}, "notes": ["HSE06's band edges were sought on its k-mesh, at points where the ground state's bands lie at or near their edges, and where its own levels pointed to a narrower gap. So a place that symmetry doesn't fix is usually taken from those bands, and is only rough.", "The change that spin–orbit coupling makes to the gap is from HSE06 made self-consistent with it.", "In our tests on 16 gaps under 4 eV, HSE06 with the coupling was 0.2 eV narrower than measured on average, and it can be 1 eV narrower in an ionic crystal.", "Coordinates of k are in the reciprocal axes of the conventional cell."], "caution": "The crystal's structure or ground state is in some doubt; see the notes after the results.", "structure": {"cell": {"a": 4.333, "b": 14.026, "c": 14.698}, "sites": [["Ba", "4c", 0, 0.1108, 0.25], ["Sc", "8f", 0, 0.3659, 0.0654], ["Te", "4a", 0, 0, 0], ["Te", "4c", 0, 0.4253, 0.25], ["Te", "8f", 0, 0.2668, 0.6083]], "relaxed_in": "r²SCAN+rVV10", "starting_structure": "a calculated one from the Alexandria database"}, "values": {"band_gap_eV": 0.76, "gap_type": "indirect", "valence_top_at": "Γ", "conduction_bottom_at": "zone-boundary point k = (0, 1, 0)", "least_direct_gap_eV": 1.25, "least_direct_gap_at": "near k = (0, 0.67, 0)", "band_gap_with_spin_orbit_eV": 0.47, "least_direct_gap_with_spin_orbit_eV": 1.09}, "ground_state": {"method": "r²SCAN+rVV10", "program": "dft", "energy_above_hull_meV_per_atom": 44, "band_gap_eV": 0.39, "band_gap_with_spin_orbit_eV": 0.14, "magnetic_order": "none"}, "notes_on_the_results": {"notes": ["The remaining notes are on the crystal's structure and ground state.", "The crystal lies 44 meV per atom above another structure of this formula, one from the Materials Project in space group Pnma."]}, "run_times": {"this_property": ["HSE06 single point with band energies (14 atoms, 40 k-points, bands at 4 k-points): 25 s on 32 vCPUs (AMD EPYC).", "HSE06 single point with band energies (14 atoms, 12 k-points, bands at 1 k-point): 16 s on 16 vCPUs (AMD EPYC).", "HSE06+SOC single point with band energies (14 atoms, 12 k-points, bands at 1 k-point): 50 s on 32 vCPUs (AMD EPYC).", "Together these used 44 vCPU-minutes."]}}